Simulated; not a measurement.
{"formula": "CaAlTaO5", "space_group": "C2/c", "property": "point defect", "of": {"defect": "O vacancy", "site": ["O", "8f", 0.1913, 0.4419, 0.9127]}, "method": {"name": "DD-RSH-CAM supercell at one k-point, with the atoms held where r²SCAN left them after a search in PBEsol, and corrected for its size", "program": "VASP 6.6.1, with our DFT code for the band gap and the permittivities, and pydefect 0.10.1 for the correction", "known_error": "Seven anion vacancies' levels were 0.2 eV from measured ones on average."}, "notes": ["The remaining notes are on the crystal's structure and ground state.", "In a wide-gap oxide of Ti, V, Nb, Ta, Mo or W, the gap in r²SCAN is typically 0 to 15% below the measured edge of absorption, by our tests."], "caution": "Some of these results are doubtful; see the notes after them.", "values": {"host_band_gap_eV": 7.27, "stable_charges": [2, 0, -1], "further_charges_may_be_stable": true, "transition_levels": [{"charges": "+2/0", "above_valence_band_eV": 5.33, "below_conduction_band_eV": 1.94}, {"charges": "0/-1", "above_valence_band_eV": 6.2, "below_conduction_band_eV": 1.07}]}, "structure": {"cell": {"a": 6.719, "b": 8.939, "c": 7.368, "beta": 114.4}, "sites": [["Ca", "4e", 0, 0.3325, 0.25], ["Al", "4e", 0, 0.6835, 0.25], ["Ta", "4a", 0, 0, 0], ["O", "4e", 0, 0.0744, 0.25], ["O", "8f", 0.1037, 0.2038, 0.6128], ["O", "8f", 0.1913, 0.4419, 0.9127]], "relaxed_in": "r²SCAN", "starting_structure": "a calculated one from the Materials Project"}, "ground_state": {"method": "r²SCAN", "program": "our DFT code", "energy_above_hull_meV_per_atom": 7, "magnetic_order": "none"}, "notes_on_the_results": {"notes": ["Charges from +2 to −2 were calculated, in a supercell of 80 atoms whose images lie 10.3 Å apart. There, at one mean-value k-point, away from Γ, VASP relaxed 15 defect structures with PBEsol, and then, with r²SCAN, the best at each charge that the defect held. A relaxation stops, often at its first step in the second functional, once it is predicted to gain under 4 meV more in the first or 8 meV in the second, and that gain is counted. One that runs out of steps may have up to 50 meV left. The size correction (after Kumagai and Oba) uses a static permittivity of 12 to 55 by axis. Of three sites it is on the one that is lowest at a charge of +2, by 0.05 and 0.29 eV in PBEsol. Its other charges were started only there, and on another site its levels may differ.", "VASP then ran DD-RSH-CAM on five of the defect's structures and on the perfect cell, with the atoms held. Those are the states that were stable in r²SCAN or might become so, and the hybrid hasn't tested any other charge. The valence-band top is the perfect cell's highest level, moved by r²SCAN's step from its k-point to the true top, and the gap of 7.3 eV is DD-RSH-CAM's by our DFT code. These values leave out spin–orbit coupling, which narrows the ground state's gap by 0.05 eV. DD-RSH-CAM's share of exact exchange falls from 100% at short range to 27% at long range, which is the inverse of the crystal's electronic permittivity, and is half way between at 0.3 Å. Where a band edge is made of d levels whose shell isn't full, DD-RSH-CAM's gap can be far too wide: by 1 to 3 eV in the monoxides from MnO to NiO (Liu et al., 2020, J. Phys.: Condens. Matter 32, 015502). In our tests it is 0.7 eV too wide in TiO₂, whose shell is empty, and in LiCoO₂, whose cobalt has no moment, it is 6.5 eV where HSE06 gives 4.2.", "A charge of −2 isn't counted, since its last carriers may belong to the host, and stay near the defect only in so small a cell. But it may be a real state of the defect.", "As the Fermi level rises through the gap, the defect's charge seems to go from +2 to 0, then −1, then −2. (+2/0) lies 5.33 eV above the valence-band top and 1.94 eV below the conduction-band bottom. It takes more than one electron at once (negative U), and there the charge +1 lies 0.39 eV higher. (0/−1) lies 6.20 eV above the valence-band top and 1.07 eV below the conduction-band bottom. (−1/−2) isn't settled, and came out 7.21 eV above the valence-band top and 0.06 eV below the conduction-band bottom.", "Counting from the valence-band top, the study from r²SCAN's energies, in HSE06's gap of 5.5 eV, has (+2/0) at 4.14 eV; (0/−1) at 5.09 eV. That puts (+2/0) 1.41 eV and (0/−1) 0.46 eV below HSE06's conduction-band bottom.", "At a charge of +2, its nearest Al (at first 1.75 Å away) moves about 0.9 Å outwards, and its nearest Ta (at first 1.97 Å away) moves about 0.4 Å outwards. At a charge of 0, its nearest Al (at first 1.75 Å away) moves about 0.25 Å inwards, and its nearest Ta (at first 1.97 Å away) moves by under 0.05 Å on average. At a charge of −1, with one unpaired electron and 72% of the atoms' spin on one Ta, its nearest Al (at first 1.75 Å away) moves about 0.25 Å inwards, and its nearest Ta (at first 1.97 Å away) moves about 0.1 Å inwards. At a charge of −2, its nearest Al (at first 1.75 Å away) moves about 0.3 Å inwards, and its nearest Ta (at first 1.97 Å away) moves about 0.2 Å inwards.", "At a charge of −2, DD-RSH-CAM leaves a force of 1.2 eV/Å, net of any in the perfect cell, on an atom, so that state might gain up to some tenths of an eV by relaxing.", "That near the conduction-band bottom, and at so high a charge, (−1/−2) may not lie in the gap at all, given the error of the correction for the cell's size.", "In the study in r²SCAN, the last electron at a charge of −1 is bound hardly more deeply, if at all, than one that traps itself in the perfect crystal, which gains 0.36 eV with its self-interaction avoided. So it may belong or pass to the host, and that charge may not be stable."]}, "run_times": {"this_property": ["Our DFT code, r²SCAN DFPT permittivity and Born charges with their ground state (16 atoms, 48 k-points, further k-points of its own for the field's response): 12 s on 16 vCPUs (AMD EPYC).", "Our DFT code, RPA@r²SCAN dielectric matrix at one q-point with its ground state (16 atoms, 3 k-points, 841 empty bands, 150 eV screening cutoff): 13 s on 16 vCPUs (AMD EPYC).", "Our DFT code, DD-RSH-CAM single point (16 atoms, 30 k-points): 47 s on 16 vCPUs (AMD EPYC).", "Our DFT code, DD-RSH-CAM's screened stand-in single point with band energies (16 atoms, 30 k-points, bands at 2 k-points): 59 s on 16 vCPUs (AMD EPYC).", "Our DFT code, r²SCAN single point (16 atoms, 48 k-points): 11 s on 4 vCPUs (Intel Xeon Platinum 8488C).", "Our DFT code, HSE06 single point with band energies (16 atoms, 30 k-points, bands at 2 k-points): 37 s on 16 vCPUs (AMD EPYC).", "Our DFT code, r²SCAN single point with band energies (16 atoms, 96 k-points, bands at 4 k-points): 16 s on 4 vCPUs (AMD EPYC).", "Our DFT code, r²SCAN DFPT Γ-point phonons, permittivity and Born charges with their ground state (16 atoms, 48 k-points, further k-points of its own for the field's response): 32 s on 16 vCPUs (AMD EPYC).", "pydefect, finite-size charge corrections, 20 runs: 2 to 3 s each on 4 vCPUs (AMD EPYC), summing to 47 s.", "Its runs, timed or not, include those on the perfect crystal, and the semilocal search for the defect's structures."]}}